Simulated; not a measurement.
{"formula": "LaFe4Sb12", "space_group": "Im-3", "property": "relaxed structure and ground state", "method": {"name": "BEEF-vdW", "program": "VASP 6.6.1", "in_general": "The crystal is relaxed with density functional theory in VASP, a plane-wave PAW code, using BEEF-vdW, a nonlocal van der Waals functional that was trained on molecules, solids and surfaces, with spin. DFT starts from a learned potential's guess (PET-MAD or PET-OMat) where that lies near the starting structure, and from the starting structure too where the guess goes far. A few collinear magnetic orders are tried wherever a moment survives, and the relaxation keeps the starting symmetry unless such an order lowers it. All this is at 0 K, for perfectly ordered crystals, without zero-point energy, spin–orbit coupling or a Hubbard U. VASP gives the energies, forces and stresses, and our own optimiser moves the atoms and the cell, with the stress corrected for the finite cutoff."}, "structure": {"cell": {"a": 9.252}, "sites": [["La", "2a", 0, 0, 0], ["Fe", "8c", 0.25, 0.25, 0.25], ["Sb", "24g", 0, 0.1621, 0.335]], "relaxed_in": "BEEF-vdW", "starting_structure": "a calculated one from the Materials Project", "before_relaxation": {"space_group": "Im-3", "cell": {"a": 9.139}, "sites": [["La", "2a", 0, 0, 0], ["Fe", "8c", 0.25, 0.25, 0.25], ["Sb", "24g", 0, 0.1626, 0.3357]]}}, "values": {"volume_Å3_per_atom": 23.29, "density_g_per_cm3": 7.65, "formation_energy_eV_per_atom": -0.139, "band_gap_eV": 0.0, "magnetic_order": "ferromagnetic", "net_spin_moment_μB_per_formula_unit": 0.98, "largest_atomic_spin_moment_μB": 0.39}, "notes_on_the_results": {"notes": ["Relaxed LaFe₄Sb₁₂: space group Im-3, 17 atoms in the primitive cell, 23.29 Å³ per atom, 7.65 g/cm³", "Neighbours: La has 12 Sb at 3.44 Å [distorted icosahedron]. Fe has 6 Sb at 2.57 Å [octahedron, angles 85 to 95°]. Sb has 2 Fe at 2.57 Å (128° apart), 2 Sb at 3.00 and 3.05 Å and 1 La at 3.44 Å.", "Formation energy: −0.139 eV per atom, from double hcp La (space group P6_3/mmc), ferromagnetic bcc Fe (space group Im-3m) and rhombohedral Sb (space group R-3m).", "Magnetism: undecided, since the lowest states are too close to rank with confidence. One has opposed spins and no net moment, and the results here are for another, which is ferromagnetic, with a net moment of 0.98 μB per formula unit (μ₀M = 0.029 T). The moments within atomic spheres, whose radii are about 0.4 of each atom's shortest bond and so grow with it, are La −0.08, Fe 0.39 μB. DFT often gives a metal weak moments that the real one lacks, so these may not be real.", "This is the lowest state found from ten collinear starts. On the structure relaxed from parallel spins, rougher runs with fewer k-points give the states these energies in meV per Fe, by the share of Fe–Fe pairs that are opposed: parallel, 0; parallel (0.5 μB on only 3/4 of the Fe), +0.1; 1/3 at 4.63 Å, +2.7; all at 4.63 Å (0.6 μB on Fe), +3.4. With the full k-points, the best other state lies 3.1 meV per Fe higher. The list leaves out further states, from +8.5 up.", "Band gap (BEEF-vdW): none, so it is a metal. The density of states at the Fermi level, averaged over about 0.1 eV, is 0.54 per eV per atom. Its spin polarisation is 99%, in favour of the minority spin. It is on the verge of being a half-metal, and isn't counted as one: the majority spin has a gap of 0.54 eV, with the Fermi level within 0.05 eV of its lower edge."]}, "run_times": {"this_calculation": ["VASP, BEEF-vdW single point, 15 runs: from 4.0 min (17 atoms, 4×4×4 k-mesh, light settings) to 9.0 h (34 atoms, 54 k-points, spin-polarised) on 32 vCPUs, summing to 35 h.", "The learned potential PET-OMat, finite-difference Hessian to precondition DFT's relaxation, 3 runs: from 10 s (17 atoms) to 11 s (34 atoms) on 4 vCPUs (AMD EPYC), summing to 32 s.", "VASP, BEEF-vdW relaxation (17 atoms, 4×4×4 k-mesh, spin-polarised, 3 steps): 21 min on 32 vCPUs (AMD EPYC).", "VASP, BEEF-vdW relaxation, unfinished, 2 runs (34 atoms, spin-polarised): 5.0 h (32 k-points) and 10 h (3×3×3 k-mesh) on 32 vCPUs.", "VASP, BEEF-vdW single point with band energies (17 atoms, 108 k-points, bands at 30 k-points, spin-polarised): 33 min on 32 vCPUs (Intel Xeon).", "Together these used 1629 vCPU-hours."]}}